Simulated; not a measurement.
{"material": "amorphous SiO₂/largely crystalline HfO₂ with an oxide layer of 75% Sc and 25% Al", "family": "dipole layers between amorphous silica and largely crystalline hafnia", "design": {"dopant": "Sc", "codopant": "Al", "share": 25}, "added_cations_1e14_per_cm2": {"Al": 1.81, "Sc": 5.44}, "method": "Learned potentials made this structure. NEP89 quenched the two films, and PET-MAD relaxed them, and then, with every mass set to 25 u, melted the middle of the stack at 5000 K, held it at 3200 K for 4.5 ps, cooled it to 1400 K in 9 ps and then to 100 K, and relaxed it. r²SCAN at 500 eV (PAW, Γ point, dipole correction) then relaxed it for up to 12 steps, towards 0.12 eV/Å. Atoms tagged 0 stayed where the potentials put them, and those tagged 2 moved as one body. The undoped stacks' and crystalline oxides' values were calculated beforehand in the DFT code, with the same PAW files. A threshold shift is the vacuum step of a blank, which is the same stack with a layer of HfO₂, less this stack's.", "check_against_measurements": "This method missed its check: for six elements, differences between mean shifts were 0.32 V off, where 0.25 was allowed and predicting no change gives 0.44. That supports a large change's direction, and not its size. The other quantities are unchecked. Measured with Al alone, in other stacks: +40 mV for each 10¹⁴/cm² (Suarez-Segovia et al., IEEE Electron Device Letters), and +0.12 V for 0.56 nm of its oxide (Zheng et al., IEEE Transactions on Electron Devices, 2022). Measured with Sc alone, in other stacks: −0.05 V for a whole film of its oxide, with fixed charge taken out (Adachi et al., ECS Transactions 11(4), 157, 2007).", "limits": "There is no silicon channel, gate metal or fixed charge, and the layer was put at the interface by hand. The potentials have no explicit long-range electrostatics. PET-MAD's energies favour large dipoles more than r²SCAN's do, so it probably exaggerates differences between layers. The slab's free faces can set its gap. The melt's height is fixed by an assumed volume for each oxide, which the added thickness mostly repeats.", "note": "This is one small glass. Its step scatters from glass to glass by 0.6 to 1.2 V, depending on the layer, so only the mean of many is a prediction. A state's shares are as the DFT code divides it among the atoms, and another division would give other shares.", "zero_of_the_shifts": "The blank only adds HfO₂ to HfO₂, which should shift nothing, yet its vacuum step lies 0.26 ± 0.05 V from that of the stack with no layer, for an unknown cause. So the zero of these shifts is unsure by about that much, and those from the blank were mostly more negative than the measured ones. This layer's mean shift is negative from the blank and positive from the stack with no layer, so the calculation doesn't show which way it moves a threshold.", "threshold_shift_of_all_cells_V": {"mean": -0.063, "standard_error": 0.067, "cells": 127, "mean_from_the_stack_with_no_layer": 0.198}, "r2SCAN": {"vacuum_step_hafnia_less_silica_eV": -1.357, "slab_gap_eV": 3.606, "highest_filled_state_shares": {"O": 0.94, "Si": 0.02, "Hf": 0.02, "Sc": 0.02, "Al": 0.0}, "lowest_empty_state_shares": {"O": 0.43, "Si": 0.0, "Hf": 0.57, "Sc": 0.0, "Al": 0.0}, "threshold_shift_V": -0.27, "largest_force_left_eV_per_angstrom": 0.046, "dopants": {"Al": {"effective_coordination_number": 3.91, "oxygen_bond_angstrom": 1.756, "share_of_its_oxygens_on_Si": 0.62, "share_of_its_oxygens_on_Hf": 0.62}, "Sc": {"effective_coordination_number": 4.54, "oxygen_bond_angstrom": 2.079, "share_of_its_oxygens_on_Si": 0.7, "share_of_its_oxygens_on_Hf": 0.35}}, "Si_O_Si_bridges": 38, "oxygens_on_one_Si": 20, "O_O_bonds": 0}, "structure_from_the_learned_potentials": {"cell_angstrom": [10.5, 10.5, 29.0], "elements": "O O O Si O Si Si Si O O O O O O Si O Si Si O O O O O O Si O Si O O Si Si Si O Si O O O Si Si O O O O O O O O Si O O O Si O Si O O O O O O Si O Si O Si O Si O Si O Si O O O O O O O Hf O O O O O O Hf Hf Hf O Hf O Hf O O Hf O O O O O O O O O O Hf O O Hf O O O O Hf O Hf Hf O O O O Hf O Hf O O Hf O O O Hf Hf O O Hf Hf Hf Hf O Hf Hf O O Hf O Sc O O O Sc O O O O O O Al Sc Sc Sc Sc Al O O", "tags": "10100011111111100111100011000101010111110011101110101110000000100111000011211211212212221111122212121121122211221111222221211221111121222221222111111111111111111111", "positions_angstrom": [[6.532, 7.911, 11.408], [4.009, 0.845, 5.929], [0.224, 4.078, 12.271], [4.506, 9.771, 6.044], [3.148, 3.468, 6.396], [2.521, 4.906, 6.993], [3.43, 5.146, 9.95], [8.399, 3.033, 9.207], [5.413, 0.987, 16.027], [1.085, 6.556, 12.498], [2.504, 9.964, 15.044], [8.198, 6.381, 13.049], [4.261, 6.327, 10.696], [5.868, 4.92, 13.42], [6.356, 1.992, 15.169], [4.399, 2.02, 8.289], [7.486, 9.611, 6.235], [5.223, 2.574, 9.603], [6.053, 6.958, 17.876], [3.228, 1.469, 12.82], [7.367, 10.27, 12.214], [7.993, 0.663, 6.094], [10.472, 0.589, 6.478], [8.596, 8.468, 5.821], [8.931, 7.49, 13.967], [6.744, 5.465, 10.992], [9.773, 7.464, 6.377], [3.448, 8.718, 5.333], [9.188, 4.302, 8.506], [9.476, 3.048, 12.179], [3.411, 1.947, 6.991], [7.245, 5.16, 12.563], [0.634, 7.739, 5.487], [1.52, 5.027, 12.091], [2.069, 1.305, 7.65], [9.897, 1.639, 12.885], [1.553, 9.379, 12.39], [7.29, 9.289, 10.941], [3.372, 4.589, 16.956], [6.743, 3.059, 9.186], [2.666, 6.396, 6.285], [0.243, 10.16, 8.874], [8.634, 8.997, 10.06], [1.927, 5.07, 10.498], [2.803, 4.409, 12.841], [9.349, 5.873, 6.304], [6.079, 9.867, 9.95], [0.679, 8.075, 12.047], [0.452, 7.987, 10.437], [8.902, 1.745, 8.372], [5.212, 1.709, 10.955], [9.834, 4.478, 7.018], [4.326, 3.812, 10.31], [3.525, 8.702, 14.579], [9.036, 2.802, 10.644], [1.863, 9.152, 7.173], [10.144, 7.732, 7.954], [6.03, 9.548, 5.462], [9.42, 3.087, 6.212], [0.948, 4.583, 7.166], [9.185, 1.55, 6.772], [3.348, 5.159, 8.35], [5.825, 6.756, 10.514], [7.209, 9.273, 7.798], [2.166, 7.961, 6.058], [2.694, 7.348, 14.453], [10.076, 8.721, 9.301], [4.617, 8.562, 15.867], [1.078, 0.036, 7.534], [4.611, 9.432, 7.641], [5.838, 8.989, 8.596], [5.655, 7.423, 8.984], [9.864, 6.958, 15.195], [9.716, 3.839, 16.201], [1.644, 4.273, 23.615], [3.755, 3.192, 17.672], [7.053, 6.45, 15.464], [4.082, 0.764, 23.665], [9.876, 9.391, 19.329], [8.388, 6.102, 17.842], [1.679, 2.526, 21.658], [1.054, 1.364, 17.187], [1.642, 0.773, 23.611], [6.895, 7.767, 23.616], [1.512, 9.805, 18.694], [5.52, 4.267, 22.142], [0.272, 4.269, 22.14], [8.188, 6.016, 23.24], [8.318, 4.399, 19.658], [8.064, 2.345, 19.707], [6.358, 3.488, 15.718], [3.148, 9.791, 19.782], [2.157, 7.99, 16.877], [4.085, 4.266, 23.666], [5.52, 0.765, 22.143], [9.333, 0.768, 23.667], [0.166, 0.791, 20.102], [1.681, 9.517, 21.657], [6.948, 9.416, 17.329], [9.336, 4.268, 23.665], [8.125, 8.728, 14.716], [0.334, 7.736, 20.072], [9.651, 2.52, 21.85], [3.081, 7.762, 19.506], [3.212, 5.621, 18.276], [8.186, 9.515, 23.241], [9.656, 9.521, 21.852], [4.403, 2.515, 21.852], [6.624, 9.482, 19.409], [4.531, 9.506, 18.244], [6.93, 6.018, 21.656], [9.654, 6.018, 21.846], [2.048, 4.636, 16.08], [4.825, 2.591, 19.251], [5.737, 7.786, 20.146], [9.708, 4.623, 18.001], [8.185, 2.518, 23.242], [4.405, 9.514, 21.849], [6.931, 9.512, 21.658], [6.895, 4.27, 23.612], [1.644, 7.766, 23.609], [1.199, 2.107, 19.065], [1.681, 6.014, 21.653], [7.914, 7.68, 16.652], [8.14, 3.81, 12.747], [4.405, 6.015, 21.849], [0.269, 0.771, 22.142], [5.414, 0.62, 20.083], [0.827, 4.164, 19.59], [5.487, 4.311, 20.024], [1.131, 9.825, 16.634], [1.632, 6.26, 19.457], [9.336, 7.766, 23.662], [8.244, 0.244, 19.579], [0.272, 7.767, 22.137], [5.523, 7.765, 22.142], [2.936, 6.015, 23.238], [2.935, 2.517, 23.241], [4.085, 7.765, 23.666], [7.091, 6.204, 19.47], [2.936, 9.514, 23.24], [6.928, 2.516, 21.659], [6.892, 0.766, 23.612], [4.089, 7.408, 17.64], [0.546, 6.1, 17.82], [4.286, 3.166, 12.538], [4.413, 9.281, 13.368], [9.769, 8.411, 12.864], [7.912, 1.357, 15.164], [5.119, 0.37, 12.502], [9.577, 2.468, 18.37], [9.818, 9.13, 17.351], [6.606, 2.31, 18.48], [3.027, 1.383, 19.539], [8.187, 8.088, 19.461], [10.492, 0.253, 15.045], [5.974, 5.117, 15.234], [1.329, 6.484, 15.7], [9.686, 1.954, 16.283], [8.772, 0.066, 13.833], [1.601, 0.499, 13.458], [5.401, 9.933, 16.673], [4.513, 5.497, 16.203], [5.738, 1.936, 13.641]]}, "structure_after_r2SCAN": {"cell_angstrom": [10.5, 10.5, 29.0], "elements": "O O O Si O Si Si Si O O O O O O Si O Si Si O O O O O O Si O Si O O Si Si Si O Si O O O Si Si O O O O O O O O Si O O O Si O Si O O O O O O Si O Si O Si O Si O Si O Si O O O O O O O Hf O O O O O O Hf Hf Hf O Hf O Hf O O Hf O O O O O O O O O O Hf O O Hf O O O O Hf O Hf Hf O O O O Hf O Hf O O Hf O O O Hf Hf O O Hf Hf Hf Hf O Hf Hf O O Hf O Sc O O O Sc O O O O O O Al Sc Sc Sc Sc Al O O", "tags": "10100011111111100111100011000101010111110011101110101110000000100111000011211211212212221111122212121121122211221111222221211221111121222221222111111111111111111111", "positions_angstrom": [[6.537, 7.898, 11.398], [4.009, 0.845, 5.929], [0.223, 4.05, 12.222], [4.506, 9.771, 6.044], [3.148, 3.468, 6.396], [2.521, 4.906, 6.993], [3.427, 5.161, 9.948], [8.393, 3.037, 9.19], [5.405, 0.963, 15.908], [1.022, 6.524, 12.48], [2.526, 9.931, 14.921], [8.222, 6.35, 12.916], [4.263, 6.335, 10.697], [5.869, 4.898, 13.309], [6.369, 1.972, 15.074], [4.399, 2.02, 8.289], [7.486, 9.611, 6.235], [5.234, 2.605, 9.569], [6.059, 6.928, 17.689], [3.242, 1.442, 12.725], [7.36, 10.27, 12.176], [7.993, 0.663, 6.094], [10.472, 0.589, 6.478], [8.596, 8.468, 5.821], [8.899, 7.46, 13.868], [6.759, 5.45, 10.906], [9.773, 7.464, 6.377], [3.448, 8.718, 5.333], [9.188, 4.302, 8.506], [9.475, 3.028, 12.144], [3.411, 1.947, 6.991], [7.255, 5.13, 12.473], [0.634, 7.739, 5.487], [1.505, 5.014, 12.05], [2.069, 1.305, 7.65], [9.906, 1.623, 12.845], [1.552, 9.337, 12.336], [7.29, 9.27, 10.922], [3.383, 4.539, 16.76], [6.744, 3.089, 9.135], [2.666, 6.396, 6.285], [0.243, 10.16, 8.874], [8.634, 8.995, 10.042], [1.914, 5.094, 10.464], [2.798, 4.401, 12.775], [9.349, 5.873, 6.304], [6.069, 9.859, 9.951], [0.659, 8.048, 12.005], [0.456, 7.954, 10.396], [8.902, 1.745, 8.372], [5.25, 1.737, 10.91], [9.834, 4.478, 7.018], [4.325, 3.825, 10.289], [3.528, 8.665, 14.414], [9.027, 2.775, 10.619], [1.863, 9.152, 7.173], [10.144, 7.732, 7.954], [6.03, 9.548, 5.462], [9.42, 3.087, 6.212], [0.948, 4.583, 7.166], [9.185, 1.55, 6.772], [3.348, 5.159, 8.35], [5.829, 6.751, 10.498], [7.209, 9.273, 7.798], [2.166, 7.961, 6.058], [2.694, 7.314, 14.306], [10.075, 8.718, 9.29], [4.622, 8.514, 15.691], [1.078, 0.036, 7.534], [4.611, 9.432, 7.641], [5.838, 8.989, 8.596], [5.655, 7.423, 8.984], [9.865, 6.96, 15.078], [9.755, 3.806, 16.02], [1.604, 4.184, 23.422], [3.766, 3.136, 17.458], [7.106, 6.408, 15.305], [4.042, 0.675, 23.472], [9.849, 9.324, 19.158], [8.377, 6.034, 17.682], [1.639, 2.438, 21.466], [1.052, 1.302, 17.023], [1.602, 0.684, 23.419], [6.855, 7.679, 23.423], [1.481, 9.73, 18.526], [5.48, 4.179, 21.949], [0.232, 4.181, 21.947], [8.148, 5.928, 23.047], [8.269, 4.318, 19.483], [8.053, 2.266, 19.528], [6.39, 3.47, 15.625], [3.126, 9.714, 19.599], [2.139, 7.913, 16.726], [4.045, 4.177, 23.473], [5.48, 0.677, 21.95], [9.293, 0.68, 23.475], [0.128, 0.726, 19.914], [1.641, 9.429, 21.465], [6.918, 9.396, 17.165], [9.296, 4.179, 23.473], [8.089, 8.699, 14.609], [0.295, 7.654, 19.879], [9.611, 2.432, 21.657], [3.059, 7.693, 19.331], [3.19, 5.552, 18.083], [8.146, 9.427, 23.048], [9.616, 9.432, 21.659], [4.363, 2.427, 21.66], [6.588, 9.411, 19.226], [4.483, 9.447, 18.05], [6.89, 5.93, 21.464], [9.614, 5.93, 21.654], [2.088, 4.578, 15.847], [4.79, 2.5, 19.044], [5.702, 7.706, 19.954], [9.683, 4.56, 17.824], [8.145, 2.429, 23.05], [4.365, 9.426, 21.657], [6.891, 9.424, 21.466], [6.855, 4.181, 23.42], [1.604, 7.678, 23.416], [1.165, 2.044, 18.896], [1.641, 5.926, 21.461], [7.903, 7.657, 16.536], [8.137, 3.783, 12.704], [4.365, 5.927, 21.657], [0.229, 0.683, 21.95], [5.355, 0.517, 19.896], [0.778, 4.096, 19.43], [5.415, 4.21, 19.835], [1.122, 9.751, 16.478], [1.615, 6.198, 19.26], [9.296, 7.678, 23.469], [8.21, 0.166, 19.428], [0.232, 7.678, 21.945], [5.483, 7.677, 21.95], [2.896, 5.926, 23.045], [2.895, 2.429, 23.048], [4.045, 7.676, 23.473], [7.07, 6.134, 19.28], [2.896, 9.426, 23.047], [6.888, 2.428, 21.467], [6.852, 0.678, 23.42], [4.073, 7.349, 17.449], [0.549, 6.001, 17.622], [4.292, 3.151, 12.481], [4.405, 9.243, 13.201], [9.734, 8.413, 12.78], [7.913, 1.323, 15.061], [5.108, 0.367, 12.405], [9.549, 2.401, 18.167], [9.786, 9.07, 17.187], [6.587, 2.211, 18.323], [2.991, 1.313, 19.339], [8.154, 8.024, 19.25], [10.5, 0.17, 14.909], [6.009, 5.091, 15.11], [1.322, 6.414, 15.507], [9.723, 1.916, 16.093], [8.768, 0.008, 13.733], [1.602, 0.488, 13.357], [5.373, 9.89, 16.507], [4.533, 5.469, 16.045], [5.741, 1.934, 13.554]]}, "run_times": ["melt and quench of 2 cells with the learned potential PET-MAD, 64 runs (164 atoms): 2,057 to 5,938 s each on 4 vCPUs (AMD EPYC, Intel Xeon).", "r²SCAN relaxation, 128 runs (164 atoms): 103 to 852 s each on 16 vCPUs (AMD EPYC, Intel Xeon).", "HSE06 single point, 4 runs (164 atoms): 403 to 654 s each on 16 vCPUs (AMD EPYC)."]}